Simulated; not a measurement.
{"material": "amorphous Si₂₈Te₇₂", "family": "selector and phase-change alloys", "design": {"base": "Te", "second": "Si", "second_percent": 28, "third": null, "third_percent": 0, "fourth": null, "fourth_percent": 0}, "nominal_atomic_percent": {"Si": 28.0, "Te": 72.0}, "method": "One cell of this glass, which learned potentials quenched from the melt and DFT then relaxed. One cell's values scatter about the glass's. The melts were cooled under a load, which was chosen to bring six trial glasses near their measured densities. So fast a quench leaves more disorder than a real glass has, and the composition may really crystallise or unmix. VASP then calculated the cells in r²SCAN+rVV10 at one k-point, without spin. A cell counts as relaxed if no force is over 0.15 eV/Å. A learned potential proposes how the ions follow a strain or a field, and directions in which it slides are pinned. That can leave one cell's modulus a fifth too high. The moduli are Voigt's averages, an upper bound. Neighbours are counted within 0.4 Å of the sum of their covalent radii but not across four-membered rings, and their means are over the atoms. The mean bond length averages each kind of bond's median. The formation energy is from the elements' crystals and molecules, whose runs had their own cutoff and k-meshes, with no correction. The electrons' responses are plain r²SCAN's. The spectrum is of independent electrons on a finer mesh, with the empty bands raised by HSE06's shift. Tauc's line is fitted where α is 100,000 to 400,000 per cm. The index is at 1550 nm, from that spectrum alone. The index leaves out the defects' absorption, below the Tauc gap or under 0.25 eV in r²SCAN. A nearly gapless cell's index can be a fifth from the others'.", "check_against_measurements": {"summary": "Against measurements on chalcogenide films and glasses, this method's mean error, and its root-mean-square error in a change, were: density 3% low and 4% (32 cases, and 1 with no value); Young's modulus 14% low and 20% (32 cases); index 7% high and 11% (18 cases); dielectric constant κ 4% high and 24% (8 cases, and 2 with no value); Tauc gap 22% low and 29% (27 cases). Over amorphous materials of all sorts, they were 1% high and 2% for 50 bond lengths, and 1% high and 13% for 53 coordination numbers. Between like materials the Tauc gap did no better than predicting no change. There were too few cases to judge dielectric constant κ. No formation energy or thermal conductivity was compared.", "properties": {"density": {"bar": "met", "least_change_taken_as_resolved": "10%"}, "Young's modulus": {"bar": "missed, with an error in a change of 20%, against a bar of 13% and 44% for predicting no change", "least_change_taken_as_resolved": "22%"}, "refractive index": {"bar": "missed, with an error in a change of 11%, against a bar of 3.5% and 22% for predicting no change", "least_change_taken_as_resolved": "13%"}, "mean bond length": {"bar": "missed, with an error in a change of 2.7% among films, against a bar of 2% and 22% for predicting no change", "least_change_taken_as_resolved": "4%"}, "mean coordination number": {"bar": "missed, with an error in a change of 13% (15% among films), against a bar of 10% and 69% for predicting no change", "least_change_taken_as_resolved": "17%"}}, "failed": {"Tauc gap, between like materials": "an error in a change of 29%, against a bar of 9% and 24% for predicting no change"}}, "atoms_in_the_cell": {"Si": 28, "Te": 72}, "density_g_per_cm3": 4.545, "youngs_modulus_gpa": 14.766, "mean_coordination": 2.58, "mean_bond_length_angstrom": 2.572, "formation_energy_ev_per_atom": 0.023, "static_dielectric_constant": 11.529, "refractive_index": 2.997, "tauc_gap_ev": 1.123, "bulk_modulus_gpa": 11.483, "shear_modulus_gpa": 5.742, "electronic_dielectric_constant": 8.483, "hse06_gap_between_levels_at_gamma_ev": 1.152, "failures": [], "structure_from_the_learned_potential": {"cubic_cell_side_angstrom": 15.287, "positions_angstrom": {"Si": [[11.465, 3.458, 5.06], [1.427, 15.059, 15.267], [4.943, 4.183, 14.138], [8.154, 11.964, 12.144], [7.096, 10.935, 5.945], [1.227, 13.168, 2.898], [10.031, 1.661, 4.378], [0.014, 8.714, 8.689], [12.783, 1.018, 10.852], [1.105, 10.246, 10.104], [14.668, 6.46, 0.207], [2.401, 0.563, 5.293], [8.243, 13.784, 15.131], [5.223, 3.414, 8.47], [7.495, 11.449, 9.074], [4.561, 9.141, 3.641], [10.777, 3.57, 8.831], [0.521, 0.534, 13.26], [14.835, 14.752, 3.323], [14.893, 5.076, 3.835], [11.354, 8.21, 0.067], [5.039, 4.486, 10.53], [0.041, 13.241, 10.396], [12.196, 7.213, 9.781], [6.985, 5.302, 13.645], [14.429, 3.842, 12.787], [3.444, 7.589, 9.071], [4.834, 7.244, 0.514]], "Te": [[3.338, 9.368, 10.894], [6.657, 12.101, 14.134], [10.963, 0.588, 2.216], [5.013, 5.067, 6.569], [12.575, 3.1, 14.339], [3.357, 6.191, 14.032], [3.021, 2.178, 8.625], [12.107, 9.168, 11.408], [12.483, 13.846, 3.397], [1.228, 12.59, 0.434], [1.111, 12.128, 8.387], [6.948, 8.813, 4.502], [15.243, 0.189, 5.705], [9.003, 0.332, 13.566], [7.726, 9.792, 10.961], [13.093, 14.162, 9.578], [9.904, 15.173, 6.17], [10.881, 5.307, 10.695], [1.068, 11.001, 4.218], [14.76, 6.317, 12.96], [14.318, 2.963, 10.386], [5.351, 11.198, 7.759], [10.448, 12.491, 0.233], [7.694, 13.643, 10.31], [10.367, 1.521, 10.303], [7.738, 2.642, 3.902], [9.179, 4.197, 13.852], [1.632, 15.028, 11.145], [3.802, 11.312, 4.607], [3.906, 0.262, 14.927], [8.886, 4.955, 2.862], [10.797, 9.813, 3.861], [9.218, 11.125, 7.262], [7.172, 14.789, 5.96], [2.967, 2.923, 4.501], [5.132, 5.803, 2.591], [13.385, 10.087, 7.737], [5.71, 7.362, 7.978], [11.408, 8.086, 7.577], [14.571, 6.419, 9.329], [0.962, 5.126, 1.657], [7.188, 1.837, 8.488], [0.08, 1.216, 1.566], [12.735, 3.245, 7.247], [10.419, 5.779, 5.035], [4.316, 2.764, 0.895], [0.184, 8.838, 0.453], [13.159, 0.438, 13.367], [6.746, 6.139, 11.247], [15.154, 11.312, 12.033], [3.202, 7.088, 4.162], [3.317, 14.576, 3.343], [1.3, 2.898, 13.603], [12.282, 5.987, 0.924], [7.081, 14.94, 1.661], [8.736, 3.915, 7.353], [7.098, 7.585, 14.763], [2.681, 5.412, 10.189], [3.732, 15.129, 7.316], [13.331, 9.033, 3.22], [10.587, 12.511, 12.771], [4.181, 9.574, 1.172], [7.151, 12.652, 4.121], [9.437, 8.521, 1.737], [1.024, 4.331, 5.828], [10.202, 8.085, 13.106], [13.0, 10.151, 15.255], [4.897, 2.6, 12.175], [14.224, 7.151, 5.096], [1.991, 8.38, 7.151], [8.266, 2.077, 0.355], [13.172, 3.312, 3.225]]}}, "structure_relaxed_by_dft": {"cubic_cell_side_angstrom": 15.388, "positions_angstrom": {"Si": [[11.509, 3.546, 5.082], [1.431, 15.176, 15.354], [5.002, 4.218, 14.235], [8.332, 12.014, 12.173], [7.155, 11.024, 5.903], [1.241, 13.27, 2.94], [10.11, 1.726, 4.347], [15.345, 8.719, 8.821], [12.846, 1.058, 10.902], [1.042, 10.265, 10.215], [14.73, 6.466, 0.214], [2.427, 0.581, 5.326], [8.346, 13.915, 15.156], [5.262, 3.492, 8.569], [7.681, 11.522, 9.06], [4.57, 9.2, 3.697], [10.848, 3.617, 8.878], [0.516, 0.528, 13.339], [14.951, 14.865, 3.327], [14.984, 5.139, 3.838], [11.388, 8.222, 0.03], [5.084, 4.507, 10.652], [0.028, 13.347, 10.437], [12.244, 7.189, 9.903], [7.067, 5.33, 13.81], [14.509, 3.845, 12.89], [3.408, 7.609, 9.258], [4.841, 7.323, 0.54]], "Te": [[3.253, 9.393, 11.071], [6.782, 12.229, 14.109], [11.018, 0.66, 2.177], [5.062, 5.199, 6.721], [12.658, 3.032, 14.426], [3.386, 6.227, 14.166], [3.031, 2.269, 8.7], [12.15, 9.167, 11.498], [12.605, 13.998, 3.38], [1.298, 12.711, 0.465], [1.1, 12.15, 8.477], [6.946, 8.841, 4.565], [15.365, 0.23, 5.708], [9.029, 0.44, 13.645], [7.819, 9.864, 10.961], [13.227, 14.335, 9.59], [9.942, 15.33, 6.138], [10.929, 5.276, 10.818], [1.032, 11.07, 4.223], [14.874, 6.326, 13.075], [14.396, 2.995, 10.477], [5.499, 11.331, 7.816], [10.519, 12.602, 0.211], [8.015, 13.688, 10.3], [10.441, 1.509, 10.286], [7.822, 2.715, 3.865], [9.305, 4.36, 14.2], [1.621, 15.13, 11.21], [3.705, 11.228, 4.872], [3.93, 0.272, 15.07], [9.0, 5.052, 2.821], [10.805, 9.773, 3.845], [9.316, 11.154, 7.184], [7.244, 14.869, 5.835], [2.964, 2.913, 4.468], [5.187, 5.898, 2.63], [13.417, 10.045, 7.817], [5.711, 7.438, 8.203], [11.516, 7.997, 7.658], [14.631, 6.421, 9.442], [0.961, 5.155, 1.658], [7.183, 1.862, 8.467], [0.119, 1.229, 1.572], [12.8, 3.375, 7.27], [10.443, 5.861, 5.056], [4.343, 2.768, 0.873], [0.117, 8.861, 0.457], [13.205, 0.44, 13.418], [6.831, 6.108, 11.378], [15.178, 11.436, 12.081], [3.221, 7.132, 4.145], [3.385, 14.529, 3.498], [1.289, 2.899, 13.692], [12.35, 6.029, 0.93], [7.141, 14.998, 1.617], [8.795, 3.894, 7.376], [7.056, 7.688, 14.811], [2.703, 5.411, 10.366], [3.754, 15.333, 7.377], [13.377, 9.122, 3.224], [10.738, 12.559, 12.864], [4.185, 9.653, 1.214], [7.195, 12.715, 4.055], [9.44, 8.542, 1.685], [1.091, 4.417, 5.784], [10.211, 8.146, 13.171], [13.063, 10.149, 15.305], [4.906, 2.616, 12.292], [14.44, 7.288, 5.045], [1.967, 8.362, 7.32], [8.41, 2.048, 0.49], [13.259, 3.375, 3.26]]}}, "run_times": ["melt and quench on a learned NEP in LAMMPS, and an anneal on PET-MAD-S 1.6, 6 runs (100 atoms): 1,005 to 1,084 s each on 4 vCPUs (AMD EPYC).", "r²SCAN+rVV10 relaxation in VASP, 6 runs (100 atoms): 510 to 3,386 s each on 16 vCPUs (AMD EPYC, Intel Xeon).", "r²SCAN response to a field in VASP, 4 runs (100 atoms): 1,635 to 4,879 s each on 16 vCPUs (AMD EPYC).", "r²SCAN+rVV10 force constants in VASP, 4 runs (100 atoms): 566 to 1,253 s each on 16 vCPUs (AMD EPYC, Intel Xeon).", "r²SCAN+rVV10 elastic constants in VASP, 6 runs (100 atoms): 865 to 1,482 s each on 16 vCPUs (AMD EPYC).", "HSE06 levels in VASP, 4 runs (100 atoms): 156 to 208 s each on 16 vCPUs (AMD EPYC).", "r²SCAN optical spectrum in VASP, 4 runs (100 atoms): 378 to 2,152 s each on 16 vCPUs (AMD EPYC, Intel Xeon)."]}